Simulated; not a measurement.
{"formula": "TcBr3", "space_group": "Pmmn", "property": "magnetocrystalline anisotropy and orbital moments", "method": {"name": "r²SCAN with spin–orbit coupling, by second variation with a local stand-in for r²SCAN's exchange–correlation kernel in the spins' response", "program": "dft", "known_error": "Our tests hardly cover such a crystal, and so don't give its error."}, "notes": ["In the calculated order, spins are opposed in all of the Tc–Tc pairs at 2.74 Å and in none at 3.29 Å. The real crystal's pattern can be another.", "Orbital moments are means over a site's atoms, within atomic spheres, in second variation, and positive where parallel to the atom's spin.", "With 4d and 5d ions we have set three insulators against measurements, whose sizes are uncertain by a factor of two or three. For SrRu₂O₆ and NaOsO₃ r²SCAN gave the measured easy axis, but a smaller size, by up to about five times, or fifteen with canting left out. For (NH₄)₂ReF₆, with rubidium standing in for its ammonium, it gave about twice the size that a powder's susceptibility suggests, and the other sign.", "The finest k-mesh has 216 points, with 453 empty bands and a smearing of 0.05 eV.", "The anisotropy is for 0 K, and includes the dipolar energy. We haven't tested the orbital moments against measurements.", "An element's sites are numbered as they come in the structure.", "The remaining notes are on the crystal's structure and ground state.", "A real form can lie above another if it is made at high pressure or temperature. DFT can also misrank two forms, as r²SCAN puts rutile above anatase, and hcp Co above bcc.", "Without a U, the gap in r²SCAN+rVV10 of a compound with moments on an open d shell can be several times too narrow.", "r²SCAN+rVV10 can choose the wrong magnetic order, or give one to a crystal that really has none."], "caution": "Some of these results are doubtful; see the notes after them.", "structure": {"origin_choice": 2, "cell": {"a": 6.026, "b": 11.197, "c": 6.47}, "sites": [["Tc", "4f", 0.023, 0.25, 0.242], ["Br", "2a", 0.25, 0.25, 0.9167], ["Br", "2b", 0.25, 0.75, 0.4559], ["Br", "4e", 0.25, 0.0869, 0.404], ["Br", "4e", 0.25, 0.599, 0.9086]], "relaxed_in": "r²SCAN+rVV10", "starting_structure": "a measured one from the Crystallography Open Database"}, "values": {"anisotropy_constant_MJ_per_m3": 0.11, "anisotropy_energy_meV_per_magnetic_atom": 0.077, "easy_axis": "[0.11 1 0]", "hard_axis": "[1 −0.03 0]", "direction_is_clear_of_the_known_error": null, "orbital_moments_μB": {"spins along [0.11 1 0]": {"Tc": 0.025, "Br3": -0.001}, "spins along c": {"Tc": 0.025, "Br3": -0.003}}}, "ground_state": {"method": "r²SCAN+rVV10", "program": "dft", "energy_above_hull_meV_per_atom": 31, "magnetic_order": "antiferromagnetic"}, "notes_on_the_results": {"notes": ["These values may be far off, even in sign, since it is an insulator whose Tc has 2 of one spin's d orbitals, and 1 of the other's, over 80% full.", "Spin–orbit coupling is added to the collinear state by second variation. In r²SCAN the spin moments within atomic spheres are Tc ±1.01 μB. Without spin–orbit coupling, and on a rough k-mesh, the gap is about 0.5 eV.", "The easiest direction comes out as [0.11 1 0]. Spins along c cost 0.077 meV per magnetic atom more, and along [1 −0.03 0], the hardest, 1.714. The barrier between the first two is K = 0.113 MJ/m³, to within about 0.002 from the k-points and their smearing. In our tests on insulators semilocal functionals have missed by as much as this K, so which direction is easiest is in some doubt. The order has less symmetry than the crystal, and these directions are for one of its domains.", "In meV per magnetic atom, the energy along c less that along [0.11 1 0] is made of +0.077 from spin–orbit coupling in second variation and +0.000 from the dipolar fields of every atom's moment, an anion's too (without a sample's shape). Half the change in each element's spin–orbit energy is Tc +0.003, Br +0.069. That splits what two elements cause together equally between them, and would add up to the first part if second order were exact.", "The DFT code's own check of how the spins respond is poor here, so second variation may be far off a self-consistent result.", "The remaining notes are on the crystal's structure and ground state.", "Another structure of this formula, one built by analogy with a form of TcCl₃, in space group R-3m, lies 22 meV per atom below the crystal.", "In its magnetic order, a distortion shifts atoms by up to 0.04 Å, which is averaged out in the structure that is given."]}, "run_times": {"this_property": ["r²SCAN single point with force-theorem magnetic anisotropy, 2 runs (32 atoms, 3×3×3 k-mesh, spin-polarised): 3.9 min and 21 min (6×6×6 k-mesh for the non-self-consistent bands) on 16 vCPUs (AMD EPYC).", "pymatgen, Ewald sums of magnetic dipoles: 1 s on 4 vCPUs (AMD EPYC).", "Together these used 6.7 vCPU-hours."]}}